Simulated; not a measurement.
{"formula": "Y7ScO12", "space_group": "C2/c", "property": "Raman spectrum", "method": {"name": "harmonic modes at Γ, from force constants, Born charges and Raman tensors by perturbation theory in r²SCAN, with Placzek's formula for a powder's areas at 532 nm and 300 K, off resonance", "program": "The DFT code, with our own scripts for the modes, their symmetries and their areas", "known_error": "In our tests on 40 insulators, half of 110 measured Raman lines were met within 1.4%, and nine in ten within 7%; the line of largest area was the one that is measured strongest in 8 of 10 crystals (whose spectra we took from memory), and no efficiency was set against a measured one."}, "notes": ["Strongest means of largest area. Widths aren't calculated, and a narrow line may stand taller.", "Only a few kinds of bond are examined in naming a mode's motion, so it may also stretch others.", "The remaining notes are on the crystal's structure and ground state.", "The gap in r²SCAN is typically 20 to 30% too narrow, by our tests."], "caution": "Some of these results are doubtful; see the notes after them.", "structure": {"cell": {"a": 14.833, "b": 10.518, "c": 10.51, "beta": 134.84}, "sites": [["Y", "4a", 0, 0, 0], ["Y", "4e", 0, 0.2203, 0.25], ["Y", "4e", 0, 0.7117, 0.25], ["Y", "8f", 0.216, 0.2514, 0.7176], ["Y", "8f", 0.2461, 0.4981, 0.5302], ["Sc", "4b", 0, 0.5, 0], ["O", "8f", 0.0903, 0.3738, 0.4571], ["O", "8f", 0.1003, 0.1314, 0.7436], ["O", "8f", 0.1262, 0.364, 0.0338], ["O", "8f", 0.1314, 0.1403, 0.2296], ["O", "8f", 0.1356, 0.41, 0.7628], ["O", "8f", 0.1408, 0.1008, 0.5104]], "relaxed_in": "r²SCAN", "starting_structure": "an ordered model of a disordered alloy, made by putting other elements into a structure from the Materials Project or the Crystallography Open Database and relaxing it with the learned potential PET-OMat"}, "values": {"lines_allowed_by_symmetry": 54, "strongest_line_cm-1": 378, "strongest_line_percent_of_area": 19, "strongest_line_efficiency_1e-9_per_cm_per_sr": 45, "total_efficiency_1e-9_per_cm_per_sr": 230, "lines": [{"frequency_cm-1": 126, "symmetry": "Bg", "area_percent_of_strongest": 3, "kinetic_energy_and_motion": "Y 92%"}, {"frequency_cm-1": 127, "symmetry": "Bg", "area_percent_of_strongest": 2, "kinetic_energy_and_motion": "Y 90%"}, {"frequency_cm-1": 127, "symmetry": "Ag", "area_percent_of_strongest": 3, "kinetic_energy_and_motion": "Y 91%"}, {"frequency_cm-1": 135, "symmetry": "Bg", "area_percent_of_strongest": "<1", "kinetic_energy_and_motion": "Y 92%"}, {"frequency_cm-1": 137, "symmetry": "Ag", "area_percent_of_strongest": "<1", "kinetic_energy_and_motion": "Y 92%"}, {"frequency_cm-1": 139, "symmetry": "Bg", "area_percent_of_strongest": "<1", "kinetic_energy_and_motion": "Y 92%"}, {"frequency_cm-1": 161, "symmetry": "Ag", "area_percent_of_strongest": 22, "kinetic_energy_and_motion": "Y 91%"}, {"frequency_cm-1": 177, "symmetry": "Ag", "area_percent_of_strongest": 2, "kinetic_energy_and_motion": "Y 91%"}, {"frequency_cm-1": 177, "symmetry": "Bg", "area_percent_of_strongest": "<1", "kinetic_energy_and_motion": "Y 92%"}, {"frequency_cm-1": 179, "symmetry": "Bg", "area_percent_of_strongest": "<1", "kinetic_energy_and_motion": "Y 91%"}, {"frequency_cm-1": 191, "symmetry": "Ag", "area_percent_of_strongest": 2, "kinetic_energy_and_motion": "Y 88%"}, {"frequency_cm-1": 192, "symmetry": "Ag", "area_percent_of_strongest": 1, "kinetic_energy_and_motion": "Y 89%"}, {"frequency_cm-1": 231, "symmetry": "Bg", "area_percent_of_strongest": 1, "kinetic_energy_and_motion": "Y 87%"}, {"frequency_cm-1": 234, "symmetry": "Ag", "area_percent_of_strongest": 2, "kinetic_energy_and_motion": "Y 86%"}, {"frequency_cm-1": 237, "symmetry": "Bg", "area_percent_of_strongest": "<1", "kinetic_energy_and_motion": "Y 86%"}, {"frequency_cm-1": 247, "symmetry": "Bg", "area_percent_of_strongest": "<1", "kinetic_energy_and_motion": "Y 89%"}, {"frequency_cm-1": 247, "symmetry": "Ag", "area_percent_of_strongest": "<1", "kinetic_energy_and_motion": "Y 90%"}, {"frequency_cm-1": 247, "symmetry": "Bg", "area_percent_of_strongest": "<1", "kinetic_energy_and_motion": "Y 90%"}, {"frequency_cm-1": 311, "symmetry": "Ag", "area_percent_of_strongest": 20, "kinetic_energy_and_motion": "O 95%"}, {"frequency_cm-1": 316, "symmetry": "Ag", "area_percent_of_strongest": 2, "kinetic_energy_and_motion": "O 97%"}, {"frequency_cm-1": 316, "symmetry": "Bg", "area_percent_of_strongest": 15, "kinetic_energy_and_motion": "O 93%"}, {"frequency_cm-1": 320, "symmetry": "Bg", "area_percent_of_strongest": 20, "kinetic_energy_and_motion": "O 94%"}, {"frequency_cm-1": 329, "symmetry": "Bg", "area_percent_of_strongest": 1, "kinetic_energy_and_motion": "O 96%; stretches Y–O"}, {"frequency_cm-1": 330, "symmetry": "Ag", "area_percent_of_strongest": 7, "kinetic_energy_and_motion": "O 96%; stretches Y–O"}, {"frequency_cm-1": 333, "symmetry": "Bg", "area_percent_of_strongest": "<1", "kinetic_energy_and_motion": "O 96%; stretches Y–O"}, {"frequency_cm-1": 337, "symmetry": "Ag", "area_percent_of_strongest": "<1", "kinetic_energy_and_motion": "O 94%; stretches Y–O"}, {"frequency_cm-1": 341, "symmetry": "Bg", "area_percent_of_strongest": 4, "kinetic_energy_and_motion": "O 92%; stretches Y–O"}, {"frequency_cm-1": 343, "symmetry": "Ag", "area_percent_of_strongest": 3, "kinetic_energy_and_motion": "O 95%; stretches Y–O"}, {"frequency_cm-1": 350, "symmetry": "Bg", "area_percent_of_strongest": "<1", "kinetic_energy_and_motion": "O 93%; stretches Y–O"}, {"frequency_cm-1": 361, "symmetry": "Ag", "area_percent_of_strongest": 8, "kinetic_energy_and_motion": "O 94%; stretches Y–O"}, {"frequency_cm-1": 371, "symmetry": "Ag", "area_percent_of_strongest": 44, "kinetic_energy_and_motion": "O 90%; stretches Y–O"}, {"frequency_cm-1": 376, "symmetry": "Ag", "area_percent_of_strongest": 15, "kinetic_energy_and_motion": "O 91%; stretches Y–O"}, {"frequency_cm-1": 376, "symmetry": "Bg", "area_percent_of_strongest": 98, "kinetic_energy_and_motion": "O 90%; stretches Y–O"}, {"frequency_cm-1": 378, "symmetry": "Bg", "area_percent_of_strongest": 100, "kinetic_energy_and_motion": "O 91%; stretches Y–O"}, {"frequency_cm-1": 385, "symmetry": "Ag", "area_percent_of_strongest": 60, "kinetic_energy_and_motion": "O 91%; stretches Y–O"}, {"frequency_cm-1": 392, "symmetry": "Bg", "area_percent_of_strongest": 2, "kinetic_energy_and_motion": "O 96%; stretches Y–O"}, {"frequency_cm-1": 398, "symmetry": "Ag", "area_percent_of_strongest": 3, "kinetic_energy_and_motion": "O 95%; stretches Y–O"}, {"frequency_cm-1": 402, "symmetry": "Bg", "area_percent_of_strongest": 5, "kinetic_energy_and_motion": "O 94%; stretches Y–O"}, {"frequency_cm-1": 431, "symmetry": "Bg", "area_percent_of_strongest": 6, "kinetic_energy_and_motion": "O 96%; stretches Y–O"}, {"frequency_cm-1": 431, "symmetry": "Ag", "area_percent_of_strongest": 11, "kinetic_energy_and_motion": "O 97%; stretches Y–O"}, {"frequency_cm-1": 434, "symmetry": "Ag", "area_percent_of_strongest": 5, "kinetic_energy_and_motion": "O 95%; stretches Y–O"}, {"frequency_cm-1": 439, "symmetry": "Bg", "area_percent_of_strongest": 3, "kinetic_energy_and_motion": "O 95%; stretches Y–O"}, {"frequency_cm-1": 466, "symmetry": "Bg", "area_percent_of_strongest": 12, "kinetic_energy_and_motion": "O 99%; stretches Y–O"}, {"frequency_cm-1": 468, "symmetry": "Ag", "area_percent_of_strongest": 9, "kinetic_energy_and_motion": "O 99%; stretches Y–O"}, {"frequency_cm-1": 470, "symmetry": "Bg", "area_percent_of_strongest": 5, "kinetic_energy_and_motion": "O 99%; stretches Y–O"}, {"frequency_cm-1": 524, "symmetry": "Bg", "area_percent_of_strongest": "<1", "kinetic_energy_and_motion": "O 93%; stretches Y–O"}, {"frequency_cm-1": 528, "symmetry": "Ag", "area_percent_of_strongest": "<1", "kinetic_energy_and_motion": "O 94%; stretches Y–O"}, {"frequency_cm-1": 533, "symmetry": "Bg", "area_percent_of_strongest": 1, "kinetic_energy_and_motion": "O 94%"}, {"frequency_cm-1": 565, "symmetry": "Ag", "area_percent_of_strongest": "<1", "kinetic_energy_and_motion": "O 100%; stretches Y–O"}, {"frequency_cm-1": 573, "symmetry": "Ag", "area_percent_of_strongest": "<1", "kinetic_energy_and_motion": "O 100%; stretches Y–O"}, {"frequency_cm-1": 574, "symmetry": "Ag", "area_percent_of_strongest": "<1", "kinetic_energy_and_motion": "O 100%; stretches Y–O"}, {"frequency_cm-1": 596, "symmetry": "Bg", "area_percent_of_strongest": 7, "kinetic_energy_and_motion": "O 95%; stretches Y–O"}, {"frequency_cm-1": 601, "symmetry": "Ag", "area_percent_of_strongest": 6, "kinetic_energy_and_motion": "O 96%; stretches Y–O"}, {"frequency_cm-1": 601, "symmetry": "Bg", "area_percent_of_strongest": 5, "kinetic_energy_and_motion": "O 96%; stretches Y–O"}], "optical_modes_by_where_symmetry_allows_them": {"Raman": "26Ag + 28Bg", "infrared": "31Au + 32Bu"}, "mean_electronic_permittivity": 3.82}, "ground_state": {"method": "r²SCAN", "program": "dft", "energy_above_hull_meV_per_atom": 14, "magnetic_order": "none"}, "notes_on_the_results": {"notes": ["The line at 376 cm⁻¹ is 98% as strong as the strongest, so a small error could make them change places.", "A spectrum might not resolve the strongest and the lines at 376.0 and 376.2 cm⁻¹. As one line, they would have an efficiency of 94.9 × 10⁻⁹ per cm and steradian, but only vibrations that symmetry makes equal count as one line here.", "In the vibration at 378 cm⁻¹, with the largest move of an atom taken as 0.1 Å, the first-order changes of length include −0.04 to +0.04 Å for Sc–O (2.15 to 2.18 Å long, and changing most at 2.15) and −0.10 to +0.10 Å for Y–O (2.23 to 2.33 Å long, and changing most at 2.27).", "A separate calculation of its harmonic spectrum, by frozen waves, found no imaginary mode at its own wavevectors."]}, "run_times": {"this_property": ["r²SCAN DFPT Γ-point phonons, permittivity and Born charges with their ground state (40 atoms, 24 k-points, further k-points of its own for the field's response): 7 s on one H100 GPU.", "r²SCAN DFPT Raman tensors and χ⁽²⁾ with their ground state (40 atoms, 2×2×2 k-mesh, further k-points of its own for the field's response): 3.5 min on 16 vCPUs (AMD EPYC).", "Together these used 56 vCPU-minutes and 7 s of an H100."]}}